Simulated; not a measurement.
{"formula": "Ru2MnGa", "space_group": "P4/mmm", "property": "Mössbauer parameters", "of": {"nucleus": "99Ru"}, "method": {"name": "r²SCAN", "program": "dft", "known_error": "In our tests its isomer shifts missed 11 measured ones by 0.06 mm/s on average, of a range of 1.9."}, "notes": ["The parameters are for atoms at rest. Velocities are for the γ ray of 89.4 keV. The coupling is eQVzz, for the excited level's tabulated quadrupole moment Q of +231 mb (Stone, IAEA, INDC(NDS)-0833, 2021).", "The hyperfine field rests on the calculated magnetic order, leaves out its orbital and dipolar parts, which can be as large, and isn't given as a value. In our tests on two oxides, with parallel spins, it was 0.9 and 2.9 times the measured one.", "The isomer shift is against Ru metal, from the density at the nucleus by a straight line that is fitted to the measured shifts of 11 sites. Four of those are complex ions, which we calculated in salts of our own choice. We haven't compared this nucleus's calculated couplings with measured ones.", "The gradients are those of the magnetic state, whose order, uneven filling of the orbitals or slight distortion can give a site a gradient or an asymmetry that the structure's symmetry forbids.", "The remaining notes are on the crystal's structure and ground state.", "r²SCAN can give a metal moments that are too large, or that the real one lacks, and can choose the wrong order."], "structure": {"cell": {"a": 2.988, "c": 5.973}, "sites": [["Ru", "2g", 0, 0, 0.2475], ["Mn", "1c", 0.5, 0.5, 0], ["Ga", "1d", 0.5, 0.5, 0.5]], "relaxed_in": "r²SCAN", "starting_structure": "a calculated one from the Open Quantum Materials Database"}, "values": {"sites": {"Ru": {"isomer_shift_mm_per_s": -0.32, "quadrupole_coupling_mm_per_s": -0.15, "Vzz_1e21_V_per_m2": -1.92, "asymmetry": 0, "Vzz_axis": "along c", "contact_hyperfine_field_T": null}}}, "ground_state": {"method": "r²SCAN", "program": "dft", "energy_above_hull_meV_per_atom": 57, "magnetic_order": "antiferromagnetic"}, "notes_on_the_results": {"notes": ["At Ru the calculation gives a contact hyperfine field of size 17.4 T.", "By Löwdin's projections, Ru's d orbitals hold 7.47 electrons, and dxy + dx²−y² − (dxz + dyz)/2 − dz² is −0.04, with z along the axis of Vzz. These counts move charge from anions to cations, so they compare only between sites with like neighbours, and to about 0.03 electron. A positive imbalance makes Vzz more positive, but uneven p orbitals, which aren't counted, often outweigh it.", "The remaining notes are on the crystal's structure and ground state.", "The crystal lies 57 meV per atom above another structure of this formula, one from the Materials Project in space group Fm-3m."]}, "run_times": {"this_property": ["r²SCAN single point with electric field gradients, 2 runs (8 atoms, spin-polarised): 33 s (1,734 k-points) and 38 s (3,610 k-points) on 16 vCPUs (Intel Xeon).", "r²SCAN single point (8 atoms, 1,936 k-points, spin-polarised): 48 s on 16 vCPUs (Intel Xeon).", "Together these used 32 vCPU-minutes."]}}